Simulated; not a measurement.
{"formula": "Co2Rh3Pt4", "space_group": "C2/m", "property": "plasma frequency and Fermi velocity", "method": {"name": "r²SCAN", "program": "The DFT code and BoltzTraP2 26.3.1", "known_error": "In our tests on 28 metals, its plasma frequencies missed the measured ones by 13% in the median and were mostly too high, most of all in the magnets Fe and FeSn, at 1.7 and 2.6 times the measured."}, "notes": ["BoltzTraP2 interpolated the bands from 10863 irreducible k-points. The sums over the Fermi surface are at 300 K, without spin–orbit coupling. The plasma frequency is Drude's, unscreened. All electrons are taken to have one mean free path λ, which isn't calculated. Correlations that make electrons heavier are left out.", "These are the figures of the magnetic order that is given, and can change much with that order.", "The remaining notes are on the crystal's structure and ground state.", "r²SCAN puts the magnetic metals Cr, Fe and Co too low in energy beside many of their compounds, so one that has been made can seem unstable, most of all where that element is among its competing phases.", "The magnetic orders were compared without spin–orbit coupling, which is strong on Rh, and can change which is lowest.", "r²SCAN can give a metal moments that are too large, or that the real one lacks, and can choose the wrong order."], "values": {"plasma_frequency_eV": 4.64, "rms_fermi_velocity_1e5_m_per_s": 3.68, "resistivity_times_mean_free_path_1e-16_ohm_m2": 9.98, "lowest_plasma_frequency_eV": 4.2, "highest_plasma_frequency_eV": 5.11, "resistivity_times_mean_free_path_along_best_axis_1e-16_ohm_m2": 8.71, "resistivity_times_mean_free_path_along_worst_axis_1e-16_ohm_m2": 11.7, "spin_polarisation_of_current_percent": -6}, "structure": {"cell": {"a": 8.624, "b": 3.855, "c": 8.114, "beta": 109.78}, "sites": [["Co", "4i", 0.3337, 0, 0.7737], ["Rh", "2a", 0, 0, 0], ["Rh", "4i", 0.3283, 0, 0.4464], ["Pt", "4i", 0.0024, 0, 0.6694], ["Pt", "4i", 0.334, 0, 0.1091]], "relaxed_in": "r²SCAN", "starting_structure": "a calculated one from the Alexandria database"}, "ground_state": {"method": "r²SCAN", "program": "dft", "energy_above_hull_meV_per_atom": 35, "magnetic_order": "ferromagnetic"}, "notes_on_the_results": {"notes": ["The plasma frequency is 5.11 eV at 18° from the normal to the ab plane, 4.57 along b and 4.20 at 18° from a, with a root mean square of 4.64.", "The resistivity times λ is 8.71 × 10⁻¹⁶ Ω m² at 16° from [101], 9.97 along b and 11.7 at 12° from [10−1], with a harmonic mean of 9.98.", "The mean plasma frequency is 3.18 eV for the majority spin and 3.38 eV for the minority spin, which add in squares. In these sums the two spins have 0.37 and 0.49 states per eV and atom, with root-mean-square velocities of 3.83 and 3.56 × 10⁵ m/s. With one relaxation time, the current's spin polarisation is 6%, in favour of the minority spin."]}, "run_times": {"this_property": ["r²SCAN single point with band energies, 47 runs (9 atoms, 675 k-points, spin-polarised): from 31 s (bands at 389 k-points) to 56 s (bands at 320 k-points) on 16 vCPUs, summing to 31 min.", "BoltzTraP2, band interpolation and Boltzmann transport, 3 runs (9 atoms, 19 bands): from 13 s (181 irreducible k-points) to 26 s (1,320 irreducible k-points) on 4 vCPUs (AMD EPYC), summing to 54 s.", "BoltzTraP2, band interpolation and Boltzmann transport, 2 runs (9 atoms): 55 s (19 bands, 3,886 irreducible k-points) and 6.5 min (20 bands, 10,863 irreducible k-points) on 32 vCPUs (AMD EPYC).", "Together these used 12 vCPU-hours."]}}